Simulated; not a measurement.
{"material": "Pt(111) on VSi₂(11−21) (C40 structure)", "family": "metal films on ceramics with which they would react", "design": {"metal": "Pt(111)", "substrate": "VSi2(11-21)"}, "interface": "Pt(111) on VSi₂(11−21) (C40 structure)", "metal_structure": "fcc", "model": "A clean film on a clean face, at 0 K. It is strained to a common cell with at least six of its atoms to a layer, and never to a smaller one or a multiple of that, even where the two lattices match, so it usually meets the face at many different sites. The work of adhesion is the work to part them, or twice the metal's surface energy if that is less. The contact angle follows from it by the Young–Dupré equation.", "method": "r²SCAN+rVV10 with PAW at 450 eV, in the DFT code. The learned potential PET-MAD searched for the face's reconstruction and the film's placing, and DFT relaxed the lowest that it found, with the ceramic's lower half held and the film's outer layers rigid. There is no dipole correction. Each material's crystal and surface energy, and an insulator's band edges, were calculated once beforehand, and aren't among this design's timed runs.", "check_against_measurements": {"summary": "This method failed its check. On 45 pairs that would react, changes in the work of adhesion were 1.3 J/m² from those of liquid drops, mostly read at second hand, where 0.45 was allowed and predicting none gives 0.94. Under half of the large changes had the right sign. The drops' works were divided by 0.78, for temperature. A real drop lies on the products of its reaction, while this film lies on the unreacted crystal. The angle was not scored, and the height and any barrier are unchecked.", "properties": {}}, "warnings": ["To fit the cell, the film is strained by over 7% in one direction, far more than a thick film would hold. The work to part is that strained film's, while the metal's surface energy, which sets the contact angle and caps the work of adhesion, is the unstrained one."], "work_of_adhesion_J_per_m2": 4.2, "work_to_part_J_per_m2": 4.46, "work_to_part_before_sides_relax_J_per_m2": 4.78, "work_to_part_by_PET_MAD_J_per_m2": 4.06, "given_back_as_sides_relax_J_per_m2": {"film": 0.17, "ceramic": 0.16}, "contact_angle_degrees": 0, "metal_surface_energy_J_per_m2": 2.1, "ceramic_surface_energy_mean_of_both_faces_J_per_m2": 2.32, "first_layer_above_highest_ceramic_atom_angstrom": 1.87, "first_layer_to_nearest_ceramic_atom": {"Pt–Si": {"least_angstrom": 2.28, "mean_angstrom": 2.47, "film_atoms": 16, "film_atoms_near_the_least": 14, "near_means_within_angstrom": 0.35}, "Pt–V": {"least_angstrom": 2.48, "mean_angstrom": 2.85, "film_atoms": 16, "film_atoms_near_the_least": 10, "near_means_within_angstrom": 0.35}}, "in_the_top_angstrom_of_a_cell_of_the_bare_face": "6 Si and 3 V", "area_angstrom2": 105.1, "film_principal_strains": [0.0933, -0.0992], "angle_as_laid_between_film_shortest_in_plane_bond_and_face_shortest_repeat_degrees": 9.0, "k_mesh": [3, 2, 1], "crystals": ["VSi₂ is indexed in P6422, with a = 4.522 Å, c = 6.320 Å, as DFT relaxed it. It started from the Crystallography Open Database's entry 1532198, which PET-MAD relaxed first."], "structure_relaxed_by_PET_MAD": {"cell_angstrom": [[3.825, 6.765, 0.0], [-11.718, 6.765, 0.0], [0.0, 0.0, 26.837]], "elements": ["Si", "Si", "V", "V", "Si", "Si", "Si", "Si", "Si", "Si", "V", "V", "Si", "Si", "V", "V", "Si", "Si", "Si", "Si", "V", "V", "Si", "Si", "V", "V", "Si", "Si", "Si", "Si", "Si", "Si", "V", "V", "Si", "Si", "Si", "Si", "V", "V", "Si", "Si", "V", "V", "Si", "Si", "Si", "Si", "Si", "Si", "V", "V", "Si", "Si", "Si", "Si", "V", "V", "Si", "Si", "Si", "Si", "Si", "Si", "V", "V", "Si", "Si", "V", "V", "Si", "Si", "Pt", "Pt", "Pt", "Pt", "Pt", "Pt", "Pt", "Pt", "Pt", "Pt", "Pt", "Pt", "Pt", "Pt", "Pt", "Pt", "Pt", "Pt", "Pt", "Pt", "Pt", "Pt", "Pt", "Pt", "Pt", "Pt", "Pt", "Pt", "Pt", "Pt", "Pt", "Pt", "Pt", "Pt", "Pt", "Pt", "Pt", "Pt", "Pt", "Pt", "Pt", "Pt", "Pt", "Pt", "Pt", "Pt", "Pt", "Pt", "Pt", "Pt", "Pt", "Pt", "Pt", "Pt", "Pt", "Pt", "Pt", "Pt", "Pt", "Pt", "Pt", "Pt", "Pt", "Pt"], "positions_angstrom": [[-1.333, 4.564, 5.5], [-5.28, 11.329, 5.5], [0.02, 2.3, 5.677], [-3.926, 9.065, 5.677], [-2.6, 6.853, 5.608], [-10.371, 6.853, 5.608], [-1.54, 9.723, 5.838], [-9.312, 9.723, 5.838], [-0.157, 7.194, 5.809], [-7.928, 7.194, 5.809], [1.045, 5.037, 5.96], [-6.726, 5.037, 5.96], [-2.337, 2.41, 6.171], [-6.283, 9.175, 6.171], [-3.665, 4.673, 6.332], [-7.612, 11.438, 6.332], [2.788, 6.85, 6.147], [-4.983, 6.85, 6.147], [-2.596, 8.278, 7.633], [-10.368, 8.278, 7.633], [-1.316, 6.024, 7.686], [-9.087, 6.024, 7.686], [-0.016, 3.79, 7.723], [-3.962, 10.555, 7.723], [-0.208, 8.899, 7.926], [-7.979, 8.899, 7.926], [1.093, 6.61, 7.974], [-6.678, 6.61, 7.974], [2.356, 4.411, 8.036], [-5.415, 4.411, 8.036], [-3.702, 6.17, 8.348], [-7.648, 12.935, 8.348], [-1.056, 1.651, 8.372], [-5.002, 8.416, 8.372], [-2.356, 3.898, 8.396], [-6.303, 10.663, 8.396], [-0.004, 5.297, 9.767], [-7.727, 5.306, 9.8], [1.335, 3.058, 9.814], [-2.621, 9.789, 9.843], [-1.333, 7.579, 9.834], [-9.048, 7.624, 9.82], [2.388, 5.884, 10.199], [-5.377, 5.868, 10.24], [-4.039, 3.56, 10.092], [-7.986, 10.377, 10.163], [1.046, 8.13, 10.107], [-6.678, 8.194, 10.133], [-1.077, 3.148, 10.396], [-5.003, 9.972, 10.438], [-2.386, 5.395, 10.519], [-6.297, 12.216, 10.49], [0.274, 0.905, 10.432], [-3.71, 7.651, 10.556], [-1.259, 9.065, 11.967], [-8.974, 9.131, 12.126], [-0.057, 6.8, 11.915], [-7.724, 6.904, 11.908], [1.299, 4.624, 11.914], [-6.439, 4.699, 12.184], [2.391, 7.395, 12.233], [-5.43, 7.513, 12.416], [-4.027, 4.752, 12.294], [-7.98, 11.916, 12.278], [-2.673, 2.743, 12.231], [-6.632, 9.737, 12.257], [-2.639, 6.763, 12.551], [-10.149, 7.075, 12.395], [0.292, 2.448, 12.433], [-3.696, 9.284, 12.522], [-1.042, 4.556, 12.497], [-4.97, 11.575, 12.489], [1.074, 7.455, 14.25], [0.176, 9.958, 14.593], [-2.532, 10.396, 14.584], [-5.227, 10.627, 14.554], [2.638, 12.23, 14.604], [0.043, 12.496, 14.4], [-2.556, 12.929, 14.235], [-5.2, 13.255, 14.396], [3.782, 6.991, 14.144], [2.201, 14.762, 14.159], [-0.616, 14.946, 14.637], [-3.377, 15.357, 14.457], [-6.033, 15.796, 14.516], [2.856, 9.592, 14.542], [-4.008, 17.879, 14.47], [5.135, 11.567, 14.257], [2.131, 6.329, 16.595], [1.382, 8.816, 16.823], [-1.322, 9.267, 16.813], [-3.985, 9.681, 16.88], [3.672, 10.999, 16.829], [1.029, 11.393, 16.813], [-1.593, 11.848, 16.735], [-4.247, 12.244, 16.756], [-6.924, 12.678, 16.666], [3.282, 13.575, 16.798], [0.541, 13.929, 16.819], [-2.254, 14.329, 16.821], [-4.958, 14.745, 16.824], [4.06, 8.407, 16.777], [-2.832, 16.866, 16.843], [-5.449, 17.312, 16.808], [3.052, 5.263, 19.07], [2.544, 7.8, 19.07], [-0.132, 8.223, 19.07], [-2.807, 8.646, 19.07], [4.71, 9.914, 19.07], [2.035, 10.337, 19.07], [-0.64, 10.76, 19.07], [-3.315, 11.183, 19.07], [-5.991, 11.606, 19.07], [4.202, 12.451, 19.07], [1.526, 12.874, 19.07], [-1.149, 13.297, 19.07], [-3.824, 13.72, 19.07], [-6.499, 14.143, 19.07], [-1.657, 15.834, 19.07], [-4.333, 16.257, 19.07], [0.93, 7.236, 21.337], [0.421, 9.773, 21.337], [-2.254, 10.196, 21.337], [-4.929, 10.619, 21.337], [2.588, 11.888, 21.337], [-0.088, 12.31, 21.337], [-2.763, 12.733, 21.337], [-5.438, 13.156, 21.337], [3.605, 6.814, 21.337], [2.079, 14.424, 21.337], [-0.596, 14.847, 21.337], [-3.271, 15.27, 21.337], [-5.947, 15.693, 21.337], [3.096, 9.351, 21.337], [-3.78, 17.807, 21.337], [5.263, 11.465, 21.337]]}, "structure_relaxed_by_DFT": {"cell_angstrom": [[3.825, 6.765, 0.0], [-11.718, 6.765, 0.0], [0.0, 0.0, 26.837]], "elements": ["Si", "Si", "V", "V", "Si", "Si", "Si", "Si", "Si", "Si", "V", "V", "Si", "Si", "V", "V", "Si", "Si", "Si", "Si", "V", "V", "Si", "Si", "V", "V", "Si", "Si", "Si", "Si", "Si", "Si", "V", "V", "Si", "Si", "Si", "Si", "V", "V", "Si", "Si", "V", "V", "Si", "Si", "Si", "Si", "Si", "Si", "V", "V", "Si", "Si", "Si", "Si", "V", "V", "Si", "Si", "Si", "Si", "Si", "Si", "V", "V", "Si", "Si", "V", "V", "Si", "Si", "Pt", "Pt", "Pt", "Pt", "Pt", "Pt", "Pt", "Pt", "Pt", "Pt", "Pt", "Pt", "Pt", "Pt", "Pt", "Pt", "Pt", "Pt", "Pt", "Pt", "Pt", "Pt", "Pt", "Pt", "Pt", "Pt", "Pt", "Pt", "Pt", "Pt", "Pt", "Pt", "Pt", "Pt", "Pt", "Pt", "Pt", "Pt", "Pt", "Pt", "Pt", "Pt", "Pt", "Pt", "Pt", "Pt", "Pt", "Pt", "Pt", "Pt", "Pt", "Pt", "Pt", "Pt", "Pt", "Pt", "Pt", "Pt", "Pt", "Pt", "Pt", "Pt", "Pt", "Pt"], "positions_angstrom": [[-1.333, 4.564, 5.5], [-5.28, 11.329, 5.5], [0.02, 2.3, 5.677], [-3.926, 9.065, 5.677], [-2.6, 6.853, 5.608], [-10.371, 6.853, 5.608], [-1.54, 9.723, 5.838], [-9.312, 9.723, 5.838], [-0.157, 7.194, 5.809], [-7.928, 7.194, 5.809], [1.045, 5.037, 5.96], [-6.726, 5.037, 5.96], [-2.337, 2.41, 6.171], [-6.283, 9.175, 6.171], [-3.665, 4.673, 6.332], [-7.612, 11.438, 6.332], [2.788, 6.85, 6.147], [-4.983, 6.85, 6.147], [-2.596, 8.278, 7.633], [-10.368, 8.278, 7.633], [-1.316, 6.024, 7.686], [-9.087, 6.024, 7.686], [-0.016, 3.79, 7.723], [-3.962, 10.555, 7.723], [-0.208, 8.899, 7.926], [-7.979, 8.899, 7.926], [1.093, 6.61, 7.974], [-6.678, 6.61, 7.974], [2.356, 4.411, 8.036], [-5.415, 4.411, 8.036], [-3.702, 6.17, 8.348], [-7.648, 12.935, 8.348], [-1.056, 1.651, 8.372], [-5.002, 8.416, 8.372], [-2.356, 3.898, 8.396], [-6.303, 10.663, 8.396], [-0.005, 5.296, 9.785], [-7.74, 5.305, 9.793], [1.334, 3.057, 9.854], [-2.627, 9.79, 9.878], [-1.339, 7.554, 9.83], [-9.057, 7.604, 9.8], [2.378, 5.874, 10.211], [-5.393, 5.858, 10.247], [-4.05, 3.57, 10.12], [-7.989, 10.407, 10.179], [1.036, 8.124, 10.125], [-6.699, 8.201, 10.15], [-1.077, 3.143, 10.402], [-5.011, 9.963, 10.433], [-2.399, 5.383, 10.529], [-6.303, 12.219, 10.498], [0.272, 0.89, 10.442], [-3.709, 7.626, 10.573], [-1.293, 8.987, 11.929], [-8.983, 9.072, 12.026], [-0.048, 6.804, 11.937], [-7.743, 6.878, 11.891], [1.294, 4.62, 11.955], [-6.447, 4.677, 12.174], [2.386, 7.389, 12.253], [-5.443, 7.487, 12.426], [-4.024, 4.768, 12.319], [-7.968, 11.934, 12.284], [-2.684, 2.733, 12.271], [-6.613, 9.725, 12.3], [-2.571, 6.738, 12.57], [-10.163, 7.051, 12.438], [0.286, 2.43, 12.413], [-3.733, 9.271, 12.512], [-1.047, 4.54, 12.51], [-4.993, 11.574, 12.484], [1.07, 7.498, 14.276], [0.192, 9.999, 14.588], [-2.47, 10.438, 14.491], [-5.199, 10.67, 14.564], [2.631, 12.217, 14.619], [0.012, 12.546, 14.414], [-2.591, 12.969, 14.25], [-5.203, 13.302, 14.436], [3.764, 7.049, 14.22], [2.218, 14.777, 14.197], [-0.603, 14.988, 14.658], [-3.343, 15.406, 14.524], [-5.999, 15.861, 14.477], [2.864, 9.614, 14.519], [-3.993, 17.92, 14.47], [5.167, 11.634, 14.296], [2.084, 6.361, 16.634], [1.404, 8.856, 16.8], [-1.3, 9.3, 16.791], [-3.946, 9.717, 16.846], [3.662, 11.026, 16.814], [0.997, 11.422, 16.807], [-1.655, 11.868, 16.703], [-4.315, 12.261, 16.787], [-6.983, 12.707, 16.696], [3.244, 13.598, 16.785], [0.524, 13.95, 16.82], [-2.24, 14.359, 16.821], [-4.944, 14.784, 16.796], [4.084, 8.457, 16.739], [-2.812, 16.9, 16.831], [-5.445, 17.348, 16.808], [3.106, 5.276, 19.038], [2.597, 7.813, 19.038], [-0.078, 8.236, 19.038], [-2.753, 8.658, 19.038], [4.764, 9.927, 19.038], [2.088, 10.35, 19.038], [-0.587, 10.772, 19.038], [-3.262, 11.195, 19.038], [-5.937, 11.618, 19.038], [4.255, 12.464, 19.038], [1.58, 12.886, 19.038], [-1.095, 13.309, 19.038], [-3.771, 13.732, 19.038], [-6.446, 14.155, 19.038], [-1.604, 15.846, 19.038], [-4.279, 16.269, 19.038], [0.983, 7.249, 21.304], [0.474, 9.786, 21.304], [-2.201, 10.209, 21.304], [-4.876, 10.631, 21.304], [2.641, 11.9, 21.304], [-0.034, 12.323, 21.304], [-2.709, 12.746, 21.304], [-5.385, 13.168, 21.304], [3.658, 6.826, 21.304], [2.132, 14.437, 21.304], [-0.543, 14.86, 21.304], [-3.218, 15.282, 21.304], [-5.893, 15.705, 21.304], [3.15, 9.363, 21.304], [-3.727, 17.819, 21.304], [5.316, 11.477, 21.304]]}, "work_of_adhesion_is_capped": "The calculated work to part is larger than the metal's own work of cohesion, so the work of adhesion is the latter. The work to part is the interface's, and a margin of under about 0.1 J/m² doesn't settle which would break first.", "notes_on_the_results": {"warnings": ["By PET-MAD's energies of known phases, these two would react, by 0.55 eV an atom. This is their contact before any new phase has grown."]}, "run_times": ["search of a film's placings with PET-MAD (136 atoms): 70 s on 16 vCPUs (AMD EPYC).", "r²SCAN+rVV10 relaxation of a slab, 5 runs (64 to 136 atoms): 58 to 997 s each on 16 vCPUs (Intel Xeon)."]}